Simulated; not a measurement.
{"formula": "Rb2CuCl4·2H2O", "space_group": "P4_2/mnm", "property": "refractive index and optical absorption", "method": {"name": "r²SCAN by independent particles, moved to HSE06's gap, without excitons, local fields, phonons or spin–orbit coupling", "program": "dft", "known_error": "We have no test on magnets, and in our tests on 54 other crystals with direct gaps over 1.2 eV, it missed the refractive index measured below the gap by 3% on average."}, "notes": ["The onsets share the error of HSE06's gap. In our tests on nine magnetic oxides of copper, HSE06's gap was always wider than the measured one, by 1.4 eV on average.", "The remaining notes are on the crystal's structure and ground state.", "r²SCAN can choose the wrong magnetic order, or give one to a crystal that really has none."], "caution": "Some of these results are doubtful; see the notes after them.", "values": {"refractive_index_at_long_wavelengths": 1.62, "electronic_permittivity": 2.64, "refractive_index_at_589_nm": 1.65, "refractive_index_at_589_nm_by_polarisation": {"across c": 1.65, "along c": 1.64}, "birefringence_at_long_wavelengths": 0.018, "birefringence_at_589_nm": 0.019, "abbe_number": 35, "onset_of_direct_absorption_at_1_per_μm_eV": 3.81, "onset_above_band_gap_eV": 0.38, "onset_of_direct_absorption_at_10_per_μm_eV": 3.96, "direct_absorption_at_589_nm_per_μm": 0, "efficiency_of_an_ideal_solar_cell_0.5_μm_thick_by_direct_absorption_percent": 0.2}, "structure": {"cell": {"a": 7.62, "c": 8.024}, "sites": [["Rb", "4d", 0, 0.5, 0.25], ["Cu", "2a", 0, 0, 0], ["O", "4e", 0, 0, 0.2437], ["H", "8j", 0.0737, 0.0737, 0.3158], ["Cl", "4f", 0.2098, 0.2098, 0], ["Cl", "4g", 0.2843, 0.7157, 0]], "relaxed_in": "r²SCAN", "starting_structure": "a measured one from the Crystallography Open Database"}, "measured": ["The measured refractive index is 1.621, for light polarised along c (Swanson et al., NBS Monograph 25, Section 10, 1972).", "The measured refractive index is 1.648, for light polarised in the basal plane (Swanson et al., NBS Monograph 25, Section 10, 1972).", "An index that is measured with visible or near-infrared light lies above its long-wavelength limit, and the more so the nearer the light is to the gap."], "ground_state": {"method": "r²SCAN", "program": "dft", "energy_above_hull_meV_per_atom": 4, "magnetic_order": "ferromagnetic"}, "notes_on_the_results": {"notes": ["Every transition is moved up by 2.08 eV, which makes the least direct gap 3.81 eV, as in HSE06. The band gap in HSE06 is 3.43 eV, and without a phonon or the flip of a spin nothing is absorbed between the two.", "The transition across r²SCAN's least direct gap, at Γ, is forbidden or nearly so: its Kane energy 2|p|²/m is under 0.01 eV. The first transition at that point whose mean Kane energy is 1 eV or more lies 2.14 eV higher.", "Up to 11 eV, the mean ε₂, smoothed, has 5 peaks, of which the lowest in energy and the most prominent are 0.51 at 4.0 eV, 0.97 at 4.6 eV, 2.0 at 5.8 eV and 1.5 at 9.2 eV.", "The shift exceeds the gap that it corrects, so the strength of the absorption near the edge is uncertain. Where that absorption is strong, the index is uncertain too, even at long wavelengths. In a magnet one shift for all transitions is crude, and those within an ion's own shell, which colour many such crystals, are missing.", "The remaining notes are on the crystal's structure and ground state.", "Without a U, the gap in r²SCAN of a compound with moments on an open d shell can be several times too narrow."]}, "run_times": {"this_property": ["HSE06 single point with band energies (26 atoms, 3×3×3 k-mesh, bands at 5 k-points, spin-polarised): 73 s on 16 vCPUs (AMD EPYC).", "r²SCAN single point with independent-particle optics, 2 runs (26 atoms, 96 k-points, spin-polarised): 43 s (1 k-point for the optics, 40 empty bands) and 4.8 min (93 empty bands) on 16 vCPUs (AMD EPYC).", "Together these used 1.8 vCPU-hours."]}}